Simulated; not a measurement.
{"formula": "ZnAl2O4", "space_group": "Fd-3m", "property": "the optical frequencies, with the atoms that move in each", "method": {"name": "lattice dynamics at Γ, starting from the crystal as relaxed in HSE06", "program": "our DFT code", "run_in": "HSE06", "as_run": ["Our DFT code calculated the vibrations at Γ by perturbation theory in HSE06, for the relaxed crystal."], "in_general": "The harmonic frequencies at the zone centre of the primitive cell are calculated in the ground state's own method and magnetic order, for a metal or an insulator. They leave out the longitudinal shift, anharmonicity and the rest of the zone, so they can't show that a crystal is stable. Against 15 or more crystals' measurements, r²SCAN's and HSE06's highest frequency was typically 2 or 3% off, more if soft. Our DFT code gives the force constants, or VASP the forces on displaced atoms, from which our own scripts take them. The scripts impose the crystal's symmetry and the acoustic sum rule, and find the modes."}, "notes": ["Our DFT code calculated the vibrations at Γ by perturbation theory in HSE06, for the relaxed crystal."], "values": {"lowest_optical_vibration_at_Γ_in_cm⁻¹": 195, "highest_vibration_at_Γ_without_the_longitudinal_shift_in_cm⁻¹": 785}, "structure": {"origin_choice": 2, "cell": {"a": 8.081}, "sites": [["Zn", "8a", 0.125, 0.125, 0.125], ["Al", "16d", 0.5, 0.5, 0.5], ["O", "32e", 0.2643, 0.2643, 0.2643]], "relaxed_in": "HSE06", "starting_structure": "a measured one from the Crystallography Open Database"}, "notes_on_the_results": {"notes": ["Optical vibrations at Γ in cm⁻¹, each with the element that has the largest share of its kinetic energy: 195 (×3, 94% Zn), 221 (×3, 56% Zn), 260 (×3, 80% Al), 358 (×3, 100% O), 395 (×2, 100% Al), 421 (×2, 100% O), 468 (×3, 80% O), 479 (×3, 62% Al), 507 (×3, 95% O), 549 (×3, 52% O), 606 (×2, 100% O), 658 (×3, 56% O), 663 (×3, 99% O), 669 (100% Al), 772 (100% O), 785 (100% O). In a polar crystal these are the transverse frequencies.", "Each element's frequency in cm⁻¹, if one of its atoms moved in every primitive cell, all in step, with the other atoms held, as a root mean square over sites and directions: Zn 227, Al 454 and O 531. The root mean square of all the frequencies at Γ, with the three acoustic ones as zero, is 477 cm⁻¹."]}, "run_times": {"this_calculation": ["Our DFT code, HSE06 DFPT Γ-point phonons with their ground state (14 atoms, 4×4×4 k-mesh): 2.9 min on 16 vCPUs (AMD EPYC)."]}}